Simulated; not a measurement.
{"formula": "Ba3ZnW2O9", "space_group": "C2", "property": "band gap", "method": {"name": "HSE06, without phonons or spin–orbit coupling", "program": "dft", "known_error": "In our one test on a magnet of a 4d or 5d metal HSE06's gap was about 2 eV wider than the measured one, and in 44 magnetic insulators of 3d metals it missed by 0.7 eV on average."}, "notes": ["Whether the gap is direct is judged in the zone of the magnetic cell, which is twice as large as the crystal's primitive cell and folds its bands.", "Spin–orbit coupling, which is left out, may change this gap.", "An atomic sphere holds only a third to three quarters of a 4d or 5d ion's spin.", "The remaining notes are on the crystal's structure and ground state.", "The gap in r²SCAN+U may be too narrow, but a U on Mo or W can also open a gap in a crystal that is really a metal.", "The magnetic orders were compared without spin–orbit coupling, which is strong on W, and can change which is lowest.", "r²SCAN+U can choose the wrong magnetic order, or give one to a crystal that really has none.", "A U can give moments to a compound with one d electron that really has none, as it does the metal SrVO₃, and VO₂, whose ions really pair.", "With a U, an order of the d orbitals can distort a crystal far more than it really does."], "caution": "Some of these results are doubtful; see the notes after them.", "structure": {"cell": {"a": 10.057, "b": 5.728, "c": 7.068, "beta": 90.81}, "sites": [["Ba", "2a", 0, 0, 0], ["Ba", "4c", 0.1667, 0.5058, 0.3411], ["Zn", "2b", 0, 0.9978, 0.5], ["W", "4c", 0.166, 0.5041, 0.8288], ["O", "2a", 0, 0.503, 0], ["O", "4c", 0.0869, 0.7494, 0.676], ["O", "4c", 0.0879, 0.2665, 0.6823], ["O", "4c", 0.1724, 0.0101, 0.3259], ["O", "4c", 0.2471, 0.7336, 0.0018]], "relaxed_in": "r²SCAN+U (U = 3 eV on W)", "starting_structure": "a calculated one from the Alexandria database"}, "values": {"band_gap_eV": 0.88, "gap_type": "indirect, but nearly direct", "least_direct_gap_eV": 0.91, "band_gap_with_spin_orbit_eV": null, "sizes_of_the_largest_moments_within_atomic_spheres_μB": {"W": 0.36}}, "ground_state": {"method": "r²SCAN+U", "program": "dft", "energy_above_hull_meV_per_atom": 46, "band_gap_eV": 0.98, "band_gap_with_spin_orbit_eV": 0.94, "magnetic_order": "antiferromagnetic"}, "notes_on_the_results": {"notes": ["HSE06 can hold up moments and open a false gap in a compound of a 4d or 5d metal that is really a metal, as many ruthenates and molybdates are.", "HSE06 with spin–orbit coupling isn't set up here for magnets. The change that the coupling makes in r²SCAN+U would leave a gap of 0.84 eV, but what it does to this partly filled shell there needn't hold in HSE06.", "The remaining notes are on the crystal's structure and ground state.", "The crystal's relaxation began in space group P-3m1 with 15 atoms in the primitive cell, and didn't keep that symmetry.", "The lowest calculated mixture of competing phases rests on the fitted energy of W, with which that metal's compounds are usually off by 0.1 eV for each of its atoms, and seldom by over 0.3. Alloys and other metal-rich compounds of W are left out in r²SCAN+U, and one of them might lower the mixture."]}, "run_times": {"this_property": ["HSE06 single point with band energies, 2 runs (30 atoms, 18 k-points, bands at 7 k-points, spin-polarised): 77 to 78 s each on 16 vCPUs (AMD EPYC).", "PBEsol+U single point, 2 runs (30 atoms, 8 k-points, spin-polarised): 13 to 15 s each on 4 vCPUs (AMD EPYC).", "PBEsol+U search for the lowest filling of the orbitals (30 atoms, 8 k-points, spin-polarised, light settings): 2.4 min on 4 vCPUs (AMD EPYC).", "Together these used 53 vCPU-minutes."]}}